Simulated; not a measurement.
{"formula": "Rb6MgF8", "space_group": "Fm-3m", "property": "effective masses", "method": {"name": "r²SCAN without spin–orbit coupling or phonons, as the bare bands' conductivity masses, averaged over each edge's carriers at 300 K", "program": "The DFT code and BoltzTraP2 26.3.1", "known_error": "We have no test on bands as narrow as its holes', whose masses depend strongly on the functional, and whose real carriers often hop as small polarons, while in our tests the electrons' masses of 12 semiconductors were 8% off HSE06's."}, "notes": ["The distance to the next band is the least at one k-point, among the states within 0.1 eV of the edge.", "The remaining notes are on the crystal's structure and ground state.", "The gap of a halide in r²SCAN is typically 25 to 35% too narrow, by our tests."], "structure": {"cell": {"a": 10.932}, "sites": [["Rb", "24d", 0, 0.25, 0.25], ["Mg", "4a", 0, 0, 0], ["F", "8c", 0.25, 0.25, 0.25], ["F", "24e", 0.1877, 0, 0]], "relaxed_in": "r²SCAN", "starting_structure": "a calculated one, made by putting other elements into a structure from the Materials Project or the Crystallography Open Database and relaxing it with the learned potential PET-OMat"}, "values": {"electron_mass_mₑ": 0.67, "electron_density_of_states_mass_mₑ": 0.66, "effective_density_of_conduction_states_at_300_K_per_cm3": 1.3e+19, "conduction_bottom_at": "Γ", "distance_to_the_next_conduction_band_eV": 2.52, "hole_mass_mₑ": 5.7, "hole_density_of_states_mass_mₑ": 17, "effective_density_of_valence_states_at_300_K_per_cm3": 1.8e+21, "valence_top_at": "X", "distance_to_the_next_valence_band_eV": 0.0}, "ground_state": {"method": "r²SCAN", "program": "dft", "energy_above_hull_meV_per_atom": 47, "magnetic_order": "none"}, "notes_on_the_results": {"notes": ["Two bands meet at the valence top, to within 5 meV."]}, "run_times": {"this_property": ["r²SCAN single point with band energies, 2 runs (15 atoms, 3×3×3 k-mesh): 8 s (bands at 1 k-point) and 13 s (bands at 16 k-points) on 4 vCPUs (Intel Xeon).", "r²SCAN single point with band energies, 4 runs (15 atoms, 3×3×3 k-mesh): from 7 s (bands at 69 k-points) to 42 s (bands at 94 k-points) on 16 vCPUs (Intel Xeon), summing to 86 s.", "BoltzTraP2, band interpolation and Boltzmann transport (15 atoms, 13 bands, 139 irreducible k-points): 6 s on 4 vCPUs (Intel Xeon).", "Together these used 25 vCPU-minutes."]}}